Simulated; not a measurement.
{"formula": "ZnTe", "space_group": "F-43m", "property": "an insulator's quasiparticle gap, as photoemission measures it", "method": {"name": "G₀W₀, starting from the crystal as relaxed in r²SCAN+rVV10", "program": "dft", "settings": {"start": "PBE"}, "as_run": ["G₀W₀ from PBE, by the DFT code, on the structure that r²SCAN+rVV10 relaxed in the DFT code, with the screening's full dependence on frequency and without spin–orbit coupling or phonons."], "by_quantity": ["band gap, least direct gap: G₀W₀ from PBE"], "in_general": "One step of many-body perturbation theory corrects a starting functional's band edges for screened exchange and correlation. Excitons, phonons and spin–orbit coupling, which usually lower absorption edges, are left out. Started from r²SCAN it averaged 0.1 eV above 24 simple solids' measured gaps, and started from HSE06 0.3, scattering by 0.2. From r²SCAN, shallow filled d levels left gaps too narrow, by 1.4 eV in CuCl and 0.5 in ZnO, probably partly because our basis is incomplete. The DFT code calculates the quasiparticle levels. Our own scripts extrapolate them in plane waves and k-points, interpolate the corrections onto the crystal's denser bands, and for heavy atoms may estimate spin–orbit coupling from its effect in r²SCAN.", "caveats": ["One step of GW depends on its start. From PBE it usually leaves gaps too narrow, most with shallow filled d levels, or where it more than doubles PBE's gap."]}, "notes": ["G₀W₀ from PBE, by the DFT code, on the structure that r²SCAN+rVV10 relaxed in the DFT code, with the screening's full dependence on frequency and without spin–orbit coupling or phonons."], "values": {"band_gap_by_G₀W₀_from_PBE_in_eV": 2.34, "least_direct_gap_by_G₀W₀_from_PBE_in_eV": 2.34, "excess_of_the_least_direct_gap_over_the_band_gap_by_G₀W₀_from_PBE_in_eV": 0}, "structure": {"cell": {"a": 6.082}, "sites": [["Zn", "4a", 0, 0, 0], ["Te", "4c", 0.25, 0.25, 0.25]], "relaxed_in": "r²SCAN+rVV10", "starting_structure": "a measured one from the Crystallography Open Database"}, "notes_on_the_results": {"notes": ["Band gap by G₀W₀: 2.34 eV, direct, at Γ.", "In PBE, G₀W₀'s two edge states lie 1.30 eV apart. With bare exact exchange in place of PBE's exchange and correlation they would lie 7.7 eV apart, so screening takes back 5.4 eV. The quasiparticles' weights Z are 0.76 at the top and 0.78 at the bottom.", "Convergence: 128 k-points, with the screening and the empty bands cut off at 100 eV, give an unconverged 2.29 eV. Extrapolating the mesh, from 64 and 128 points, changes that by +0.04 eV. Extrapolating the basis, by runs with harder PAW files and cutoffs of up to 600 eV on a coarser mesh, changes it by +0.01 eV. The numerical error is about ±0.07 eV, mostly from the basis.", "Spin–orbit coupling narrows r²SCAN's gap by 0.27 eV."], "on_the_method": {"caveats": ["The numerical error is about ±0.07 eV, mostly from the basis."], "uncertainty_of_the_calculation": {"band gap": "0.07 eV"}}}, "run_times": {"this_calculation": ["G₀W₀@PBE quasiparticle energies with their ground state, 6 runs (2 atoms): from 1 s (2×2×2 k-mesh, 142 bands, 100 eV screening cutoff) to 2.7 min (2×2×2 k-mesh, 1,895 bands, 600 eV screening cutoff) on 4 vCPUs, summing to 4.2 min.", "r²SCAN single point, 2 runs (2 atoms): 2 s (6×6×6 k-mesh) and 2 s (9×9×9 k-mesh) on 4 vCPUs (Intel Xeon).", "r²SCAN single point with band energies, 3 runs (2 atoms, 6×6×6 k-mesh): from 2 s (bands at 45 k-points) to 2 s (bands at 1 k-point) on 4 vCPUs (Intel Xeon), summing to 6 s.", "r²SCAN+SOC single point with band energies (2 atoms, 6×6×6 k-mesh, with a search for the band edges over many further k-points): 9 s on 4 vCPUs (Intel Xeon).", "Together these used 18 vCPU-minutes."]}}